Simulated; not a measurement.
{"formula": "RbKAs2O6", "space_group": "C2/c", "property": "refractive index and optical absorption", "method": {"name": "r²SCAN by independent particles, moved to HSE06's gap, without excitons, local fields, phonons or spin–orbit coupling", "program": "dft", "known_error": "In our tests on 54 crystals with direct gaps over 1.2 eV, it missed the refractive index measured below the gap by 3% on average, while Abbe numbers were about a quarter too high, and absorption near the edge was often only half the measured."}, "notes": ["The remaining notes are on the crystal's structure and ground state.", "The gap in r²SCAN is typically 20 to 30% too narrow, by our tests."], "values": {"refractive_index_at_long_wavelengths": 1.64, "electronic_permittivity": 2.69, "refractive_index_at_589_nm": 1.66, "refractive_index_at_589_nm_by_polarisation": {"along c": 1.62, "along b": 1.67, "along a": 1.69}, "birefringence_at_long_wavelengths": 0.069, "birefringence_at_589_nm": 0.071, "abbe_number": 49, "onset_of_direct_absorption_at_1_per_μm_eV": 5.64, "onset_above_band_gap_eV": 0.34, "onset_of_direct_absorption_at_10_per_μm_eV": 6.29, "direct_absorption_at_589_nm_per_μm": 0, "efficiency_of_an_ideal_solar_cell_0.5_μm_thick_by_direct_absorption_percent": 0.0}, "structure": {"cell": {"a": 11.554, "b": 11.601, "c": 5.033, "beta": 89.99}, "sites": [["Rb", "4e", 0, 0.1856, 0.25], ["K", "4e", 0, 0.6102, 0.25], ["As", "8f", 0.233, 0.0877, 0.7808], ["O", "8f", 0.1254, 0.4046, 0.2356], ["O", "8f", 0.1463, 0.1968, 0.7298], ["O", "8f", 0.1854, 0.0332, 0.092]], "relaxed_in": "r²SCAN", "starting_structure": "a calculated one from the Alexandria database"}, "ground_state": {"method": "r²SCAN", "program": "dft", "energy_above_hull_meV_per_atom": 6, "magnetic_order": "none"}, "notes_on_the_results": {"notes": ["Every transition is moved up by 1.21 eV, which makes the least direct gap 5.38 eV, as in HSE06. The band gap in HSE06 is 5.31 eV, and without phonons nothing is absorbed between the two.", "The transition across r²SCAN's least direct gap, at Γ, is weak: its Kane energy 2|p|²/m is 0.19 eV, as a mean over polarisations. That is summed over the 2 transitions within about 0.03 eV of the lowest. The first transition at that point whose mean Kane energy is 1 eV or more lies 0.39 eV higher.", "Some polarisation reaches 1 per μm at 5.56 eV, and at 5.74 eV all of them do, a spread of 0.17 eV. The first polarisation lies at 21° from a and the last along b, 90° apart.", "Up to 12 eV, the mean ε₂, smoothed by 0.1 eV, has peaks of 1.9 at 7.7 eV, 3.1 at 9.4 eV and 2.3 at 10.5 eV.", "The onsets share the error of HSE06's gap. In our tests on crystals other than halides to which it gave 4 to 6 eV, HSE06 missed 14 measured band gaps by 0.4 eV on average, nearly always too narrow, and 28 edges of absorption by as much, either way."]}, "run_times": {"this_property": ["HSE06 single point (20 atoms, 16 k-points): 14 s on 16 vCPUs (Intel Xeon).", "r²SCAN single point with independent-particle optics (20 atoms, 48 k-points, 12-point k-mesh for the optics, 153 bands, k·p interpolation between the k-points): 84 s on 4 vCPUs (Intel Xeon).", "r²SCAN single point with independent-particle optics (20 atoms, 48 k-points, 1 k-point for the optics, 38 empty bands): 37 s on 4 vCPUs (Intel Xeon).", "Together these used 12 vCPU-minutes."]}}